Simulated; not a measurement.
{"material": "amorphous SiO₂/largely crystalline HfO₂ with an oxide layer of 75% Li and 25% Sc", "family": "dipole layers between amorphous silica and largely crystalline hafnia", "design": {"dopant": "Li", "codopant": "Sc", "share": 25}, "added_cations_1e14_per_cm2": {"Li": 5.44, "Sc": 1.81}, "method": "Learned potentials made this structure. NEP89 quenched the two films, and PET-MAD relaxed them, and then, with every mass set to 25 u, melted the middle of the stack at 5000 K, held it at 3200 K for 4.5 ps, cooled it to 1400 K in 9 ps and then to 100 K, and relaxed it. r²SCAN at 500 eV (PAW, Γ point, dipole correction) then relaxed it for up to 12 steps, towards 0.12 eV/Å. Atoms tagged 0 stayed where the potentials put them, and those tagged 2 moved as one body. The undoped stacks' and crystalline oxides' values were calculated beforehand in the DFT code, with the same PAW files. A threshold shift is the vacuum step of a blank, which is the same stack with a layer of HfO₂, less this stack's.", "check_against_measurements": "This method missed its check: for six elements, differences between mean shifts were 0.32 V off, where 0.25 was allowed and predicting no change gives 0.44. That supports a large change's direction, and not its size. The other quantities are unchecked. No measured shift was compared for Li. Measured with Sc alone, in other stacks: −0.05 V for a whole film of its oxide, with fixed charge taken out (Adachi et al., ECS Transactions 11(4), 157, 2007).", "limits": "There is no silicon channel, gate metal or fixed charge, and the layer was put at the interface by hand. The potentials have no explicit long-range electrostatics. PET-MAD's energies favour large dipoles more than r²SCAN's do, so it probably exaggerates differences between layers. The slab's free faces can set its gap. The melt's height is fixed by an assumed volume for each oxide, which the added thickness mostly repeats.", "note": "This is one small glass. Its step scatters from glass to glass by 0.6 to 1.2 V, depending on the layer, so only the mean of many is a prediction. A state's shares are as the DFT code divides it among the atoms, and another division would give other shares.", "zero_of_the_shifts": "The blank only adds HfO₂ to HfO₂, which should shift nothing, yet its vacuum step lies 0.26 ± 0.05 V from that of the stack with no layer, for an unknown cause. So the zero of these shifts is unsure by about that much, and those from the blank were mostly more negative than the measured ones.", "threshold_shift_of_all_cells_V": {"mean": -0.676, "standard_error": 0.066, "cells": 127, "mean_from_the_stack_with_no_layer": -0.414}, "r2SCAN": {"vacuum_step_hafnia_less_silica_eV": -0.583, "slab_gap_eV": 3.84, "highest_filled_state_shares": {"Si": 0.0, "O": 0.96, "Hf": 0.04, "Sc": 0.0, "Li": 0.0}, "lowest_empty_state_shares": {"Si": 0.0, "O": 0.45, "Hf": 0.54, "Sc": 0.0, "Li": 0.0}, "threshold_shift_V": -0.925, "largest_force_left_eV_per_angstrom": 0.09, "dopants": {"Li": {"effective_coordination_number": 3.09, "oxygen_bond_angstrom": 1.964, "share_of_its_oxygens_on_Si": 0.78, "share_of_its_oxygens_on_Hf": 0.33}, "Sc": {"effective_coordination_number": 4.22, "oxygen_bond_angstrom": 2.034, "share_of_its_oxygens_on_Si": 0.67, "share_of_its_oxygens_on_Hf": 0.56}}, "Si_O_Si_bridges": 41, "oxygens_on_one_Si": 14, "O_O_bonds": 0}, "structure_from_the_learned_potentials": {"cell_angstrom": [10.5, 10.5, 28.0], "elements": "Si O O O O O O Si O Si O O Si O Si Si O O O O O O O Si O Si Si Si O Si O O Si O Si O O O Si Si O O O O O O Si Si O O O O O O Si Si O O O O O Si Si O O O O Si O Si O Si O Hf Hf O Hf Hf Hf O O Hf Hf O O Hf Hf O Hf O O O O O O O Hf O Hf Hf O O O Hf O O O O O O Hf O O Hf O O O Hf O O O Hf O O O Hf O Hf O O O O O O O Hf Hf O Hf Hf O O O O O Sc O O Li Li O Li Sc Li O O Li Li", "tags": "00010101010100010110011010101001110000010110100111100011001011001011111012222121222122121121212221111221221122111111122222211221112121211221211111111111111111", "positions_angstrom": [[4.192, 7.309, 6.384], [10.113, 2.678, 7.06], [5.676, 0.878, 5.262], [3.718, 3.439, 10.239], [7.445, 2.252, 6.767], [5.725, 8.37, 12.972], [2.158, 2.069, 6.538], [6.305, 8.843, 11.539], [2.629, 6.923, 6.156], [9.548, 5.19, 13.622], [1.363, 6.406, 8.484], [4.317, 5.073, 12.268], [7.486, 5.762, 8.718], [6.693, 7.176, 8.605], [5.198, 10.013, 6.081], [9.028, 0.227, 9.744], [8.448, 8.192, 6.517], [7.587, 5.189, 10.198], [10.154, 6.718, 10.525], [10.499, 6.681, 6.117], [5.989, 3.708, 5.394], [2.727, 1.879, 13.65], [1.835, 8.106, 10.566], [3.377, 1.341, 7.334], [0.043, 10.379, 10.006], [1.363, 6.176, 6.857], [1.685, 1.191, 12.606], [5.959, 2.256, 6.144], [7.445, 0.381, 13.671], [1.162, 3.162, 7.22], [6.44, 9.789, 7.102], [8.8, 6.356, 12.753], [1.216, 6.631, 10.058], [10.367, 8.512, 12.316], [8.837, 1.728, 7.364], [5.156, 6.067, 6.024], [8.263, 9.516, 8.92], [6.666, 4.734, 7.764], [5.213, 7.354, 9.222], [1.662, 6.558, 14.355], [4.788, 8.552, 5.478], [3.01, 5.731, 14.649], [4.573, 5.966, 9.811], [4.737, 2.256, 7.244], [8.478, 0.564, 11.268], [1.644, 3.34, 8.776], [6.424, 5.077, 6.17], [7.127, 0.952, 12.15], [0.178, 1.161, 13.175], [4.257, 2.808, 15.58], [2.281, 7.595, 13.14], [8.926, 6.031, 8.035], [8.643, 1.626, 8.972], [3.774, 10.405, 6.75], [3.427, 1.44, 15.12], [9.228, 7.445, 11.669], [4.245, 7.67, 7.981], [7.83, 5.786, 5.669], [5.249, 8.413, 10.403], [1.404, 4.589, 6.533], [2.027, 10.103, 12.287], [1.512, 8.584, 12.115], [8.938, 6.659, 6.524], [8.978, 0.225, 6.752], [0.628, 5.529, 13.649], [2.813, 1.052, 8.831], [2.128, 5.506, 10.783], [2.514, 2.442, 9.805], [1.817, 1.932, 11.162], [3.706, 5.004, 10.782], [7.86, 8.3, 11.348], [8.029, 9.513, 7.31], [4.527, 0.31, 14.778], [9.643, 1.556, 22.312], [4.396, 9.39, 21.21], [0.897, 7.951, 22.735], [6.144, 1.555, 22.312], [9.226, 2.084, 17.602], [9.643, 6.806, 22.31], [7.603, 8.153, 15.272], [2.645, 8.273, 20.918], [7.893, 9.393, 21.214], [2.645, 6.802, 22.308], [4.438, 4.238, 18.789], [0.891, 5.51, 22.677], [0.894, 4.139, 21.209], [9.729, 5.379, 18.61], [7.889, 5.512, 22.684], [2.264, 0.479, 18.339], [1.043, 4.321, 19.097], [7.896, 2.705, 22.738], [9.936, 9.443, 16.81], [6.145, 3.025, 20.922], [0.897, 7.475, 15.401], [7.896, 7.954, 22.738], [4.394, 7.951, 22.736], [7.893, 4.142, 21.212], [2.776, 6.829, 17.102], [6.046, 0.249, 18.626], [6.074, 5.71, 18.679], [7.726, 9.604, 18.994], [2.645, 3.023, 20.917], [4.392, 2.702, 22.736], [4.314, 8.11, 17.396], [7.89, 0.263, 22.686], [9.632, 0.303, 20.727], [6.328, 9.885, 16.78], [9.276, 1.649, 15.725], [0.897, 2.701, 22.736], [2.64, 0.298, 20.726], [2.562, 5.651, 18.691], [6.107, 5.66, 14.139], [6.253, 4.725, 16.874], [5.234, 2.991, 17.323], [1.142, 9.463, 19.054], [6.37, 7.28, 17.476], [2.697, 9.378, 17.098], [0.895, 9.389, 21.21], [9.643, 8.277, 20.922], [6.14, 0.302, 20.726], [0.891, 0.26, 22.679], [4.394, 4.14, 21.209], [2.641, 5.548, 20.725], [2.264, 1.157, 16.178], [8.824, 5.218, 15.056], [6.145, 6.803, 22.311], [6.138, 5.552, 20.724], [7.212, 6.15, 15.642], [0.512, 1.412, 18.081], [9.588, 3.901, 17.335], [4.395, 0.26, 22.682], [7.831, 4.699, 19.166], [6.146, 8.276, 20.923], [4.54, 9.452, 19.008], [9.632, 5.552, 20.725], [6.038, 9.509, 14.762], [8.164, 8.683, 17.213], [9.644, 3.027, 20.922], [2.645, 1.553, 22.309], [1.014, 8.225, 17.298], [4.394, 5.509, 22.681], [0.82, 6.764, 18.675], [8.905, 6.845, 17.479], [4.3, 1.444, 18.225], [6.973, 1.985, 17.857], [4.518, 6.713, 13.718], [6.051, 10.462, 11.478], [4.346, 6.767, 18.991], [10.039, 10.353, 11.95], [8.292, 3.734, 11.085], [4.799, 7.982, 15.37], [1.718, 9.938, 9.535], [8.975, 2.02, 13.842], [6.237, 4.515, 12.461], [9.346, 3.753, 12.94], [7.08, 2.534, 12.277], [0.411, 0.574, 15.963], [3.513, 4.022, 13.978]]}, "structure_after_r2SCAN": {"cell_angstrom": [10.5, 10.5, 28.0], "elements": "Si O O O O O O Si O Si O O Si O Si Si O O O O O O O Si O Si Si Si O Si O O Si O Si O O O Si Si O O O O O O Si Si O O O O O O Si Si O O O O O Si Si O O O O Si O Si O Si O Hf Hf O Hf Hf Hf O O Hf Hf O O Hf Hf O Hf O O O O O O O Hf O Hf Hf O O O Hf O O O O O O Hf O O Hf O O O Hf O O O Hf O O O Hf O Hf O O O O O O O Hf Hf O Hf Hf O O O O O Sc O O Li Li O Li Sc Li O O Li Li", "tags": "00010101010100010110011010101001110000010110100111100011001011001011111012222121222122121121212221111221221122111111122222211221112121211221211111111111111111", "positions_angstrom": [[4.192, 7.309, 6.384], [10.113, 2.678, 7.06], [5.676, 0.878, 5.262], [3.775, 3.428, 10.15], [7.445, 2.252, 6.767], [5.884, 8.346, 12.958], [2.158, 2.069, 6.538], [6.41, 8.834, 11.511], [2.629, 6.923, 6.156], [9.628, 5.233, 13.717], [1.363, 6.406, 8.484], [4.348, 4.982, 12.232], [7.486, 5.762, 8.718], [6.693, 7.176, 8.605], [5.198, 10.013, 6.081], [9.07, 0.226, 9.723], [8.448, 8.192, 6.517], [7.608, 5.209, 10.195], [10.215, 6.704, 10.529], [10.499, 6.681, 6.117], [5.989, 3.708, 5.394], [2.976, 1.808, 13.608], [1.918, 8.068, 10.553], [3.377, 1.341, 7.334], [0.094, 10.374, 9.925], [1.363, 6.176, 6.857], [1.868, 1.161, 12.608], [5.959, 2.256, 6.144], [7.605, 0.447, 13.66], [1.162, 3.162, 7.22], [6.44, 9.789, 7.102], [8.914, 6.364, 12.77], [1.266, 6.606, 10.061], [10.474, 8.517, 12.302], [8.837, 1.728, 7.364], [5.156, 6.067, 6.024], [8.263, 9.516, 8.92], [6.666, 4.734, 7.764], [5.213, 7.354, 9.222], [1.819, 6.508, 14.356], [4.788, 8.552, 5.478], [3.177, 5.683, 14.597], [4.576, 5.976, 9.81], [4.737, 2.256, 7.244], [8.601, 0.576, 11.272], [1.644, 3.34, 8.776], [6.424, 5.077, 6.17], [7.241, 0.986, 12.124], [0.37, 1.155, 13.188], [4.6, 2.718, 15.488], [2.384, 7.557, 13.12], [8.926, 6.031, 8.035], [8.643, 1.626, 8.972], [3.774, 10.405, 6.75], [3.728, 1.372, 15.065], [9.318, 7.447, 11.678], [4.245, 7.67, 7.981], [7.83, 5.786, 5.669], [5.309, 8.412, 10.407], [1.404, 4.589, 6.533], [2.156, 10.071, 12.24], [1.618, 8.553, 12.104], [8.938, 6.659, 6.524], [8.978, 0.225, 6.752], [0.725, 5.511, 13.694], [2.813, 1.052, 8.831], [2.157, 5.455, 10.768], [2.541, 2.444, 9.788], [1.913, 1.939, 11.176], [3.738, 4.966, 10.751], [7.966, 8.302, 11.323], [8.029, 9.513, 7.31], [4.752, 0.177, 14.718], [10.13, 1.583, 22.258], [4.882, 9.416, 21.157], [1.383, 7.977, 22.681], [6.63, 1.581, 22.258], [9.632, 2.299, 17.62], [10.13, 6.832, 22.256], [7.98, 8.247, 15.2], [3.132, 8.3, 20.864], [8.379, 9.419, 21.16], [3.131, 6.829, 22.254], [4.911, 4.224, 18.78], [1.377, 5.537, 22.623], [1.381, 4.166, 21.155], [10.27, 5.467, 18.575], [8.376, 5.539, 22.63], [2.635, 0.529, 18.264], [1.528, 4.344, 19.043], [8.382, 2.731, 22.684], [10.401, 9.544, 16.706], [6.631, 3.052, 20.868], [1.17, 7.416, 15.466], [8.382, 7.981, 22.684], [4.88, 7.978, 22.682], [8.379, 4.169, 21.158], [3.221, 6.858, 17.063], [6.477, 0.276, 18.572], [6.557, 5.678, 18.616], [8.184, 9.702, 18.875], [3.131, 3.049, 20.863], [4.878, 2.728, 22.682], [4.753, 8.151, 17.392], [8.376, 0.29, 22.632], [10.119, 0.33, 20.673], [6.558, 9.845, 16.741], [9.546, 1.714, 15.775], [1.383, 2.728, 22.682], [3.126, 0.325, 20.672], [3.065, 5.658, 18.64], [6.216, 5.552, 13.983], [6.504, 4.772, 16.764], [5.579, 2.978, 17.247], [1.541, 9.533, 19.008], [6.95, 7.26, 17.464], [3.13, 9.376, 17.096], [1.381, 9.416, 21.156], [10.129, 8.304, 20.869], [6.626, 0.329, 20.672], [1.377, 0.287, 22.625], [4.88, 4.167, 21.155], [3.127, 5.575, 20.671], [2.574, 1.134, 16.145], [8.909, 5.41, 15.135], [6.631, 6.83, 22.257], [6.625, 5.578, 20.67], [7.201, 6.296, 15.496], [0.862, 1.512, 18.057], [10.165, 4.052, 17.202], [4.881, 0.287, 22.628], [8.345, 4.682, 19.051], [6.632, 8.302, 20.869], [5.017, 9.465, 18.997], [10.118, 5.579, 20.671], [6.357, 9.482, 14.73], [8.664, 8.742, 17.125], [10.13, 3.054, 20.869], [3.131, 1.58, 22.255], [1.389, 8.22, 17.334], [4.88, 5.536, 22.627], [1.397, 6.8, 18.779], [9.669, 7.142, 17.645], [4.653, 1.458, 18.16], [7.318, 2.046, 17.774], [4.671, 6.647, 13.63], [6.184, 10.452, 11.48], [4.852, 6.78, 18.917], [10.203, 10.383, 11.89], [8.295, 3.813, 11.158], [5.327, 7.747, 15.371], [1.771, 9.894, 9.506], [9.186, 1.981, 13.91], [6.198, 4.283, 12.49], [9.364, 3.771, 13.1], [7.078, 2.552, 12.171], [0.699, 0.632, 15.985], [3.654, 3.97, 13.928]]}, "run_times": ["melt and quench of 2 cells with the learned potential PET-MAD, 64 runs (158 atoms): 2,094 to 6,253 s each on 4 vCPUs (AMD EPYC, Intel Xeon).", "r²SCAN relaxation, 127 runs (158 atoms): 86 to 1,004 s each on 16 vCPUs (AMD EPYC, Intel Xeon).", "HSE06 single point, 4 runs (158 atoms): 359 to 595 s each on 16 vCPUs (AMD EPYC, Intel Xeon)."]}